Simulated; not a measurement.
{"material": "5 layers of WSe₂, stacked as AbA CaC AcA BaB AbA", "series": ["5 layers of WSe₂: the stacking changes"], "method": "Plane-wave PAW DFT in VASP, with static nuclei and a dipole correction, for a free-standing stack. It's relaxed in r²SCAN+rVV10 at 380 eV and 12×12 k-points, and again in each of rev-vdW-DF2, optB86b-vdW and LDA, on that method's own lattice. The lattice is the lone layer's. HSE06-D3(BJ) gives single points on the r²SCAN+rVV10 structures, at 350 eV and 6×6 k-points. Levels are generalised Kohn–Sham ones, on the mesh and the lines of symmetry, or for HSE06 on its mesh and at the main method's edges and valleys. Spin–orbit coupling is left out unless it's named, and starts with spin were tried in r²SCAN+rVV10. Each layer's type of structure is assumed, and it may never have been made in that form. The stacking is chosen, and keeps its threefold symmetry. It needn't be the lowest. The FFT grids are set by hand, so that compared runs share them, and VASP warns wherever one is under its accurate size.", "definitions": "A stacking's letters are its planes' sites from the bottom, with capitals for the anions and a space between layers. Two layers are parallel if the sites run the same way from the first plane of each to its second. The binding energy is against the layers alone on the same lattice, per area of one interface, and a spacing is between the facing planes of atoms. The potential's step is the electrostatic potential in the vacuum above less that below, and so is positive where the dipole points up. An electron's vacuum level is that much higher below than above. The polarisation is the dipole per area, which is ε₀ times the step. The moved electrons are those that cross the middle of a gap as the layers are put together.", "known_errors": ["Against measurements, r²SCAN+rVV10's mean absolute error, as a share of their mean, is 16% for the steps of BN's and four dichalcogenides' parallel stacks of 2 to 6 layers (chiefly Wang et al., arXiv:2108.07659, and Cao et al., arXiv:2407.20303; 14 values, mostly too low; 18% in changes between like cases, with 13 of 16 the right way; mark met); 0.3% for hexagonal layers' lattice constants, against their bulk crystals' (11 values, mostly too high; 2.2% in changes between like cases, with 53 of 53 the right way; mark met); 1.6% for the distances between layers' middles, against their bulk crystals' (13 values, mostly too high; 3.4% in changes between like cases, with 67 of 67 the right way; mark met). The marks are our own, and were set beforehand.", "r²SCAN+rVV10's steps are 10% off measured ones in bilayers and 20% in thicker stacks, for BN and dichalcogenides. It puts MoS₂'s above those of WS₂, MoSe₂ and WSe₂, where the one study of all four puts it lowest.", "The LDA has no long-range dispersion. Its binding energies in an early sample of bilayers differ from r²SCAN+rVV10's by 34% (144 cases, mostly below, and 50% at worst).", "Band edges and gaps weren't checked against measurements. These methods' gaps, HSE06's included, are usually under a free layer's quasiparticle gap."], "layers": [{"layer": "WSe₂", "structure": "trigonal prismatic (H)", "r²SCAN+rVV10": {"own_lattice_constant_A": 3.303, "strain_percent": 0.0, "size_of_its_own_step_V": 0.0}}], "each_layer_against_the_one_below": ["parallel", "antiparallel", "parallel", "antiparallel"], "lattice_constant_A": {"r²SCAN+rVV10": 3.303, "rev-vdW-DF2": 3.299, "optB86b-vdW": 3.297, "LDA": 3.252}, "binding_energy_meV_per_A2": {"r²SCAN+rVV10": 22.21, "LDA": 12.93}, "spacings_from_the_bottom_A": {"r²SCAN+rVV10": [3.281, 3.259, 3.273, 3.267], "rev-vdW-DF2": [3.186, 3.178, 3.186, 3.177], "optB86b-vdW": [3.199, 3.188, 3.199, 3.188], "LDA": [3.083, 3.073, 3.091, 3.066]}, "potential's_step_mV": {"r²SCAN+rVV10": 96.5, "rev-vdW-DF2": 106.4, "optB86b-vdW": 101.5, "LDA": 131.5, "HSE06-D3(BJ)": 90.6}, "methods_agree_on_its_sign": "yes", "polarisation_pC_per_m": {"r²SCAN+rVV10": 0.854, "rev-vdW-DF2": 0.942, "optB86b-vdW": 0.899, "LDA": 1.164, "HSE06-D3(BJ)": 0.802}, "rise_of_the_mean_potential_at_the_atoms_from_each_layer_to_the_next_mV": {"r²SCAN+rVV10": [53.8, 1.3, 47.2, -6.8], "rev-vdW-DF2": [61.1, 1.7, 51.6, -9.2], "rev-vdW-DF2 with spin–orbit coupling": [60.1, 1.9, 50.9, -8.8], "optB86b-vdW": [57.7, 1.6, 49.1, -8.2], "LDA": [76.7, 2.2, 63.0, -12.1], "HSE06": [51.3, 1.2, 44.5, -7.1]}, "electrons_moved_up_across_each_gap_1e12_per_cm2": {"r²SCAN+rVV10": [-1.49, 0.03, -1.44, 0.11]}, "gap_eV": {"r²SCAN+rVV10": 1.224, "rev-vdW-DF2": 1.032, "rev-vdW-DF2 with spin–orbit coupling": 0.909, "optB86b-vdW": 1.058, "LDA": 0.941, "HSE06": 1.617}, "valence_and_conduction_edges_against_the_vacuum_above_eV": {"r²SCAN+rVV10": [-5.027, -3.803], "rev-vdW-DF2": [-5.044, -4.012], "rev-vdW-DF2 with spin–orbit coupling": [-4.979, -4.07], "optB86b-vdW": [-5.009, -3.951], "LDA": [-5.011, -4.069], "HSE06": [-5.205, -3.587]}, "their_places": {"r²SCAN+rVV10": ["Γ, with 10%, 35%, 36%, 15% and 2% on the layers from the bottom", "0.53 of the way from Γ to K, with 4%, 16%, 27%, 35% and 17% on the layers from the bottom"], "rev-vdW-DF2 with spin–orbit coupling": ["K, with 99%, 1%, 0%, 0% and 0% on the layers from the bottom", "0.56 of the way from Γ to K, with 1%, 8%, 32%, 47% and 12% on the layers from the bottom"], "HSE06": ["Γ, with 10%, 34%, 37%, 16% and 3% on the layers from the bottom", "0.53 of the way from Γ to K, with 4%, 17%, 28%, 34% and 17% on the layers from the bottom"]}, "r²SCAN+rVV10_structure": {"cell_A": [[2.8606, -1.6516, 0.0], [2.8606, 1.6516, 0.0], [0.0, 0.0, 44.0]], "fractional_positions": {"Se": "0.0000 0.0000 0.1618; 0.0000 0.0000 0.2376; 0.6667 0.6667 0.3121; 0.6667 0.6667 0.3880; 0.0000 0.0000 0.4620; 0.0000 0.0000 0.5378; 0.3333 0.3333 0.6122; 0.3333 0.3333 0.6880; 0.0000 0.0000 0.7623; 0.0000 0.0000 0.8381", "W": "0.3333 0.3333 0.1997; 0.0000 0.0000 0.3500; 0.6667 0.6667 0.5000; 0.0000 0.0000 0.6501; 0.3333 0.3333 0.8002"}}, "run_times": ["r²SCAN+rVV10 relaxation in VASP, 3 runs (3 atoms): 64 to 112 s each on 8 vCPUs (AMD EPYC).", "r²SCAN+rVV10 relaxation in VASP (15 atoms): 854 s on 16 vCPUs (AMD EPYC).", "r²SCAN+rVV10 single point and bands in VASP (15 atoms): 236 s on 32 vCPUs (AMD EPYC).", "rev-vdW-DF2 relaxation in VASP, 2 runs (3 atoms): 71 to 74 s each on 8 vCPUs (AMD EPYC).", "rev-vdW-DF2 relaxation in VASP (15 atoms): 509 s on 16 vCPUs (AMD EPYC).", "rev-vdW-DF2 single point and bands in VASP (15 atoms): 308 s on 16 vCPUs (AMD EPYC).", "rev-vdW-DF2 single point and bands with spin–orbit coupling in VASP (15 atoms): 828 s on 32 vCPUs (AMD EPYC).", "optB86b-vdW relaxation in VASP, 2 runs (3 atoms): 71 to 81 s each on 8 vCPUs (AMD EPYC, Intel Xeon).", "optB86b-vdW relaxation in VASP (15 atoms): 345 s on 16 vCPUs (Intel Xeon).", "optB86b-vdW single point and bands in VASP (15 atoms): 272 s on 16 vCPUs (AMD EPYC).", "LDA relaxation in VASP, 2 runs (3 atoms): 26 to 29 s each on 8 vCPUs (AMD EPYC).", "LDA relaxation in VASP (15 atoms): 502 s on 16 vCPUs (AMD EPYC).", "LDA single point and bands in VASP (15 atoms): 275 s on 16 vCPUs (AMD EPYC).", "r²SCAN+rVV10 single points with spin in VASP (15 atoms): 1,110 s on 16 vCPUs (AMD EPYC).", "r²SCAN+rVV10 single points of the layers, together and alone, in VASP (15 atoms): 798 s on 16 vCPUs (AMD EPYC).", "HSE06-D3(BJ) single point in VASP (15 atoms): 1,304 s on 32 vCPUs (AMD EPYC)."]}